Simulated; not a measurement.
{"material": "Fm-3m Pd(100) on Pm-3m LaPd₃(100)", "family": "joints between two conductors", "design": {"substrate": "LaPd3", "film": "Pd", "fit": 1}, "method": "One abrupt interface between two stoichiometric slabs in vacuum, at 0 K, with the film strained to the substrate. Indices are on the axes of each space group's standard setting. Each crystal was relaxed beforehand in r²SCAN+rVV10 in VASP. The learned potential PET-MAD ranked its faces and endings, and with D3 chose the arrangement, and but for magnetic metals and some other magnets set the film's thinning and inner displacements and each slab's far face, which DFT holds as they are. r²SCAN+rVV10 in our DFT code (PAW, 480 eV, dipole correction) relaxed up to 6 Å on each side of the interface, and the same atoms of each slab alone, for up to three pairs of endings. The values are those of the pair with the highest work of separation less the cost of its two cuts, which is the potential's less what the bare slabs gain in DFT.", "check_against_measurements": {"summary": "The works were compared with published values for 30 pairs. The 6 pairs of solid elements, whose values rest on estimated surface energies, were 0.27 J/m² off (root mean square), but the 24 of a metal on a carbide, nitride or boride, mostly measured as liquid drops and then raised by 28% (the median by which the solid metals' calculated surface energies exceed their liquids' measured surface tensions), were 1.3 J/m² too high on average, and their differences hardly beat predicting none (1.15 against 1.26 J/m²). The work functions of 41 faces, nearly all of elements, were 0.31 eV off, and 0.11 eV too low on average. Works between other compounds, and the distance, are unchecked. About a fifth of the library was added after this comparison: most of its magnets, ordered alloys and semimetals, every crystal of over 24 atoms, and those with Pr, Nd or a noble gas.", "properties": {"work of separation": {"bar": "missed, with an error in a change of 1.18 J/m², against a bar of 0.45 and 1.44 for predicting no change", "least_change_taken_as_resolved": "1.45 J/m²"}, "contact potential": {"bar": "missed, with an error in a change of 0.41 eV, against a bar of 0.30 and 0.82 for predicting no change", "least_change_taken_as_resolved": "0.45 eV"}}}, "warnings": ["Nothing tests how far the two crystals would react in time, or whether this interface could be grown. Other faces, endings or oxygen contents can give very different values."], "substrate": {"formula": "LaPd3", "space_group": "Pm-3m", "lattice_lengths_A": [4.184, 4.184, 4.184], "face": "(100)", "cells_in_the_ending": 1, "outer_planes_before_relaxing": "LaPd, Pd₂ at 2.1 Å", "on_the_relaxed_bare_face": "each element's outermost atom lies at a depth of 0.0 Å for La and 0.4 Å for Pd", "bare_work_function_eV": 3.04}, "film": {"formula": "Pd", "space_group": "Fm-3m", "lattice_lengths_A": [3.897, 3.897, 3.897], "face": "(100)", "cells_in_the_ending": 1, "outer_planes_before_relaxing": "Pd, Pd at 1.9 Å", "note": "The lattice lengths are the unstrained crystal's, and the bare levels the strained film's.", "bare_work_function_eV": 5.14}, "fit": "9 cells of Pd(100) on 4 of LaPd₃(100), with [01-1] along [010], in 70.0 Å² and 102 atoms; the film is strained by +1.2% and +1.2% in the plane and −1.9% along its normal", "values": {"work_of_separation_J_per_m2": 3.41, "shortest_distance_across_A": 2.58, "contact_potential_eV": 2.1}, "standard_errors": {"work_of_separation_J_per_m2": 0.01, "contact_potential_eV": 0.91}, "definitions": {"work_of_separation_J_per_m2": "The energy to part the interface into two relaxed slabs, with the film still strained.", "shortest_distance_across_A": "The shortest distance between an atom of the substrate and one of the film.", "contact_potential_eV": "The film's work function less the substrate's, on the bare faces that join.", "standard_errors": "Rough allowances for tied endings, a field in a slab, charge in r²SCAN's bands or a semimetal's gap on the k-mesh. They aren't statistical, and leave out the method's own error."}, "search": ["the learned potential PET-MAD, with D3's dispersion, relaxed 32 placings of 2 pairs of endings, and has a work of separation of 3.63 J/m² for this one", "LaPd₃ ends, before relaxing and in one cell of its face, in LaPd, Pd₂ at 2.1 Å"], "other_endings": ["in the same DFT with LaPd₃ ending in Pd₂, LaPd at 2.1 Å, which ranks 0.00 J/m² behind: contact potential +0.27 eV and work of separation 3.44 J/m², with a bare work function of 4.87 eV for LaPd₃ and Pd–Pd nearest across (its joined cell's furthest atom, of Pd, moved 2.09 Å; less sure, for a rearranged joined cell)", "another pair of endings ties with the first, in this ranking or in the potential's alone, so its values could have come first"], "bonding": "shortest distance across 2.58 Å (Pd–La, the film's atom first); contacts within 1.17 times their covalent radii and 0.7 Å of both atoms' shortest: Pd–La 14.3 per nm² at 2.58–3.27 Å, Pd–Pd 11.4 per nm² at 2.65–3.05 Å", "structure": {"cell_A": [[8.368, 0.0, 0.0], [0.0, 8.368, 0.0], [0.0, 0.0, 35.84]], "symbols": "Pd Pd La Pd Pd Pd La Pd Pd Pd La Pd Pd Pd La Pd Pd Pd La Pd Pd Pd La Pd Pd Pd La Pd Pd Pd La Pd Pd Pd La Pd Pd Pd La Pd Pd Pd La Pd Pd Pd La Pd Pd Pd Pd Pd Pd Pd Pd Pd Pd Pd Pd Pd Pd Pd Pd Pd Pd Pd Pd Pd Pd Pd Pd Pd Pd Pd Pd Pd Pd Pd Pd Pd Pd Pd Pd Pd Pd Pd Pd Pd Pd Pd Pd Pd Pd Pd Pd Pd Pd Pd Pd Pd Pd Pd", "substrate_atoms": 48, "positions_from_the_learned_potential_A": [[8.36, 2.09, 6.85], [2.09, 8.36, 6.85], [0.0, 8.37, 8.77], [2.09, 2.09, 8.87], [0.0, 2.09, 10.93], [2.09, 8.37, 10.93], [8.36, 0.01, 12.99], [2.09, 2.1, 12.98], [8.34, 2.09, 15.1], [2.09, 0.04, 14.99], [0.04, 8.34, 17.27], [2.12, 2.05, 16.97], [8.36, 6.27, 6.85], [2.09, 4.18, 6.85], [0.0, 4.18, 8.77], [2.09, 6.27, 8.87], [0.0, 6.28, 10.93], [2.09, 4.18, 10.93], [8.36, 4.18, 13.0], [2.09, 6.27, 12.99], [8.32, 6.27, 15.04], [2.09, 4.14, 15.04], [0.03, 4.22, 17.31], [2.12, 6.31, 16.8], [4.18, 2.09, 6.85], [6.27, 8.36, 6.85], [4.18, 8.37, 8.77], [6.27, 2.09, 8.87], [4.19, 2.09, 10.93], [6.28, 8.37, 10.93], [4.19, 0.01, 12.98], [6.28, 2.1, 12.99], [4.22, 2.1, 15.06], [6.29, 0.03, 15.06], [4.17, 8.36, 17.22], [6.23, 2.06, 17.11], [4.18, 6.27, 6.85], [6.27, 4.18, 6.85], [4.18, 4.18, 8.77], [6.27, 6.27, 8.87], [4.19, 6.28, 10.93], [6.28, 4.18, 10.93], [4.19, 4.18, 12.99], [6.28, 6.27, 12.98], [4.23, 6.27, 15.0], [6.28, 4.16, 15.1], [4.15, 4.23, 17.28], [6.23, 6.3, 16.97], [0.28, 4.45, 28.99], [7.25, 5.84, 27.11], [0.28, 4.45, 25.22], [7.28, 5.83, 23.32], [0.3, 4.47, 21.35], [7.28, 5.88, 19.43], [3.07, 4.45, 28.99], [1.68, 5.84, 27.11], [3.07, 4.45, 25.22], [1.67, 5.83, 23.32], [3.09, 4.45, 21.34], [1.71, 5.88, 19.39], [5.86, 4.45, 28.99], [4.46, 5.84, 27.11], [5.86, 4.45, 25.22], [4.46, 5.82, 23.33], [5.86, 4.46, 21.39], [4.51, 5.93, 19.4], [0.28, 1.66, 28.99], [7.25, 3.05, 27.11], [0.28, 1.66, 25.22], [7.28, 3.08, 23.32], [0.29, 1.66, 21.39], [7.23, 3.04, 19.49], [3.07, 1.66, 28.99], [1.68, 3.05, 27.11], [3.07, 1.66, 25.22], [1.66, 3.08, 23.32], [3.02, 1.69, 21.48], [1.7, 3.07, 19.43], [5.86, 1.66, 28.99], [4.46, 3.05, 27.11], [5.86, 1.66, 25.22], [4.46, 3.08, 23.33], [5.88, 1.69, 21.53], [4.49, 2.9, 19.49], [0.28, 7.24, 28.99], [7.25, 0.26, 27.11], [0.28, 7.24, 25.22], [7.28, 0.26, 23.33], [0.29, 7.26, 21.35], [7.11, 0.3, 19.5], [3.07, 7.24, 28.99], [1.68, 0.26, 27.11], [3.07, 7.24, 25.22], [1.66, 0.26, 23.33], [3.03, 7.19, 21.45], [1.76, 0.3, 19.4], [5.86, 7.24, 28.99], [4.46, 0.26, 27.11], [5.86, 7.24, 25.22], [4.45, 0.25, 23.33], [5.89, 7.19, 21.49], [4.46, 0.25, 19.76]], "relaxed_positions_A": [[8.36, 2.09, 6.85], [2.09, 8.36, 6.85], [0.0, 8.37, 8.77], [2.09, 2.09, 8.87], [0.0, 2.09, 10.93], [2.09, 8.37, 10.93], [8.35, -0.0, 12.98], [2.08, 2.09, 12.96], [8.31, 2.08, 15.09], [2.07, 0.03, 15.01], [0.01, 8.29, 17.23], [2.07, 2.03, 16.98], [8.36, 6.27, 6.85], [2.09, 4.18, 6.85], [0.0, 4.18, 8.77], [2.09, 6.27, 8.87], [0.0, 6.28, 10.93], [2.09, 4.18, 10.93], [8.35, 4.17, 12.98], [2.08, 6.26, 13.0], [8.29, 6.25, 15.04], [2.06, 4.11, 15.04], [0.01, 4.19, 17.28], [2.08, 6.27, 16.78], [4.18, 2.09, 6.85], [6.27, 8.36, 6.85], [4.18, 8.37, 8.77], [6.27, 2.09, 8.87], [4.19, 2.09, 10.93], [6.28, 8.37, 10.93], [4.18, -0.0, 12.97], [6.27, 2.08, 12.97], [4.2, 2.08, 15.08], [6.26, 0.01, 15.08], [4.14, 8.33, 17.19], [6.23, 2.05, 17.16], [4.18, 6.27, 6.85], [6.27, 4.18, 6.85], [4.18, 4.18, 8.77], [6.27, 6.27, 8.87], [4.19, 6.28, 10.93], [6.28, 4.18, 10.93], [4.18, 4.17, 12.98], [6.27, 6.27, 12.96], [4.22, 6.25, 15.02], [6.26, 4.13, 15.09], [4.11, 4.19, 17.23], [6.21, 6.25, 16.99], [0.32, 4.48, 29.01], [7.29, 5.87, 27.13], [0.31, 4.48, 25.24], [7.31, 5.87, 23.34], [0.34, 4.51, 21.36], [7.31, 5.92, 19.44], [3.1, 4.48, 29.01], [1.71, 5.87, 27.13], [3.1, 4.48, 25.24], [1.7, 5.87, 23.33], [3.13, 4.49, 21.36], [1.75, 5.91, 19.38], [5.89, 4.48, 29.01], [4.5, 5.87, 27.13], [5.89, 4.48, 25.24], [4.49, 5.86, 23.35], [5.89, 4.49, 21.41], [4.55, 5.93, 19.4], [0.32, 1.69, 29.01], [7.29, 3.08, 27.13], [0.31, 1.69, 25.24], [7.31, 3.11, 23.35], [0.33, 1.69, 21.41], [7.28, 3.08, 19.51], [3.1, 1.69, 29.01], [1.71, 3.08, 27.13], [3.1, 1.69, 25.24], [1.7, 3.11, 23.34], [3.06, 1.71, 21.49], [1.75, 3.11, 19.44], [5.89, 1.69, 29.01], [4.5, 3.08, 27.13], [5.89, 1.69, 25.24], [4.49, 3.1, 23.36], [5.91, 1.71, 21.54], [4.55, 2.96, 19.51], [0.32, 7.27, 29.01], [7.29, 0.3, 27.13], [0.31, 7.27, 25.24], [7.3, 0.29, 23.36], [0.33, 7.29, 21.37], [7.16, 0.34, 19.51], [3.1, 7.27, 29.01], [1.71, 0.3, 27.13], [3.1, 7.27, 25.24], [1.7, 0.29, 23.35], [3.06, 7.23, 21.44], [1.76, 0.34, 19.4], [5.89, 7.27, 29.01], [4.5, 0.3, 27.13], [5.89, 7.27, 25.24], [4.49, 0.28, 23.36], [5.92, 7.23, 21.49], [4.49, 0.29, 19.73]], "largest_force_eV_per_A": 0.019}, "run_times": ["structure search with the learned potential PET-MAD and D3 (102 atoms): 120 s on 16 vCPUs (Intel Xeon).", "r²SCAN+rVV10 relaxation of a slab in our DFT code, 5 runs (48 to 102 atoms): 27 to 398 s each on 16 vCPUs (AMD EPYC, Intel Xeon).", "r²SCAN+rVV10 single point of a slab in our DFT code, 5 runs (48 to 102 atoms): 38 to 322 s each on 16 vCPUs (AMD EPYC, Intel Xeon)."]}